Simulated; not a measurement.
{"formula": "BaLaAuTeSe2", "space_group": "Cmcm", "property": "dielectric response", "method": {"name": "r²SCAN perturbation theory for the field, and r²SCAN+rVV10 finite displacements for the vibrations, at 0 K", "program": "dft", "known_error": "In our tests against measurements, in r²SCAN, electronic permittivities over 5, in transition metals' compounds, were typically 16% too high (12 crystals), and static ones under 20 in those compounds were 13% off (10, mostly measured at room temperature)."}, "notes": ["In our tests on crystals that have gaps under 1.5 eV and no Pb or Bi, the electronic permittivity was up to 40% off.", "The indices and the reflectance, at normal incidence, hold well below the gap and above the vibrations, and the polarisability is by Clausius and Mossotti's relation. A single permittivity is a mean over directions, and the single index and the reflectance follow from the mean electronic permittivity. The principal indices are listed lowest first, and the birefringence is their spread.", "Tensors have x along a and y in the plane of a and b, and a Born tensor is that of the atom at its site's listed position, with a row for each direction of the field.", "The listed frequencies are harmonic, at Γ and transverse, with each degenerate set given once. Stability away from Γ wasn't calculated.", "The values leave out spin–orbit coupling.", "The remaining notes are on the crystal's structure and ground state.", "The gap in r²SCAN+rVV10 is typically 20 to 30% too narrow, by our tests."], "caution": "Some of these results are doubtful; see the notes after them.", "structure": {"cell": {"a": 4.371, "b": 14.642, "c": 11.563}, "sites": [["Ba", "4c", 0, 0.2272, 0.25], ["La", "4a", 0, 0, 0], ["Au", "4c", 0, 0.5272, 0.25], ["Te", "4c", 0, 0.9084, 0.25], ["Se", "8f", 0, 0.3656, 0.5664]], "relaxed_in": "r²SCAN+rVV10", "starting_structure": "a calculated one from the Open Quantum Materials Database"}, "values": {"static_permittivity": 16.0, "electronic_permittivity": 7.22, "ionic_permittivity": 8.73, "refractive_index": 2.69, "principal_refractive_indices": [2.536, 2.73, 2.791], "birefringence": 0.255, "reflectance_below_the_gap": 0.209, "electronic_polarisability_Å3_per_formula_unit": 29.8, "static_permittivity_tensor": [[16.1, 0, 0], [0, 12.2, 0], [0, 0, 19.6]], "electronic_permittivity_tensor": [[7.79, 0, 0], [0, 6.43, 0], [0, 0, 7.45]], "born_charges_e": [{"site": "Ba", "mean": 2.96, "tensor": [[2.91, 0, 0], [0, 3.67, 0], [0, 0, 2.3]]}, {"site": "La", "mean": 3.76, "tensor": [[4.4, 0, 0], [0, 2.1, 0.22], [0, 0.62, 4.79]]}, {"site": "Au", "mean": 0.67, "tensor": [[0.75, 0, 0], [0, 0.68, 0], [0, 0, 0.59]]}, {"site": "Te", "mean": -2.4, "tensor": [[-2.24, 0, 0], [0, -2.1, 0], [0, 0, -2.86]]}, {"site": "Se", "mean": -2.5, "tensor": [[-2.91, 0, 0], [0, -2.18, 0.28], [0, 0.39, -2.41]]}], "infrared_active_frequencies_cm-1": [23, 28, 43, 60, 80, 91, 95, 106, 115, 124, 126, 141, 141, 155, 159, 167], "permittivity_that_each_adds": [1.37, 0.01, 0.29, 0.06, 0.0, 0.2, 1.26, 0.0, 1.06, 1.88, 1.69, 0.29, 0.3, 0.0, 0.24, 0.07], "other_optical_frequencies_cm-1": [25, 39, 40, 50, 55, 66, 80, 113, 116, 118, 120, 122, 124, 141, 145, 151, 155], "highest_polar_longitudinal_frequency_cm-1": 181}, "ground_state": {"method": "r²SCAN+rVV10", "program": "dft", "energy_above_hull_meV_per_atom": 62, "magnetic_order": "none"}, "notes_on_the_results": {"notes": ["The least direct gap is only 1.46 eV in r²SCAN+rVV10, whose gaps are usually too narrow, so the electronic permittivity and the figures that grow with it may be too large. In our tests r²SCAN's ε∞ was 7% above measurement in GaAs, but 29% in Cu₂O, whose band edge has d states.", "Of the 8.73 that the ions add to the mean permittivity, 1.88 comes from the vibration at 124 cm⁻¹ (kinetic energy 59% Se and 32% La), 1.69 from that at 126 cm⁻¹ (60% Se and 28% La) and 1.37 from that at 23 cm⁻¹ (32% La, 30% Ba, 21% Te and 17% Se). The polar vibrations' mean frequency, weighted by what each adds and taken over inverse squares, is 52 cm⁻¹.", "The lowest optical vibration's kinetic energy is 32% La, 30% Ba, 21% Te and 17% Se, and the highest one's 47% Se and 47% La.", "The structure's symmetry forbids piezoelectricity."]}, "run_times": {"this_property": ["r²SCAN+rVV10 finite-difference Γ-point phonons with their ground state (12 atoms, 80 k-points): 2.3 min on 16 vCPUs (AMD EPYC).", "r²SCAN DFPT permittivity and Born charges with their ground state (12 atoms, 80 k-points, further k-points of its own for the field's response): 63 s on 16 vCPUs (AMD EPYC).", "Together these used 54 vCPU-minutes."]}}